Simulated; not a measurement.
{"property": "how strain changes a point defect's energies", "host": "rock-salt TaC", "formula": "TaC", "defect": "Ga on a site of Ta", "symbol": "Ga_Ta", "method": "Plane-wave PAW DFT, in a supercell of 128 sites with 6×6×6 k-points, Methfessel–Paxton smearing of 0.2 eV and the defect's own symmetry, at 0 K and without vibrations, dispersion or spin–orbit coupling. It started on that site and was rattled and relaxed, and no other site was searched. PBEsol relaxed the atoms to 0.005 eV/Å without strain, and to 0.01 at each strain of the series. r²SCAN and RPBE each moved the atoms again, without strain. Each method has its own lattice and elastic constants, and its cutoff's middle is 390 eV in PBEsol, 450 eV in r²SCAN and 390 eV in RPBE. Each relaxed cell was searched for lower electronic states of that symmetry. A strained one starts from the unstrained structure and magnetic order, so another form may come lower under strain. Dipoles come from the stress less the perfect supercell's, averaged over the defect's own symmetry.", "known_error": "On about 4×4×4 k-points the main method (PBEsol, or RPBE in Fe, Co and Ni) missed 63 measured volumes of solutes and vacancies in elemental metals by just over 25% of their mean size on average, with every clear sign right, which narrowly fails a mark that was set beforehand. It was worst in iron and for both vacancies that were checked, whose contractions came out about twice the measured ones. No compound was checked. The series' departures from straight lines depend on the k-mesh, and are unsure.", "definitions": "Strain and stress are positive in tension. The conventional cell's a lies along x and its b in the plane of x and y, and tensors are listed as xx, yy, zz, yz, xz and xy. The elastic dipole is minus the formation energy's slope in the strain, with the atoms' chemical potentials fixed. The relaxation volume is that energy's slope in the pressure, where 1 Å³ is 6.24 meV/GPa. It's the crystal's change of volume at a fixed number of sites. An atom's listed neighbours are only its nearest, and may leave out bonds that are over about a tenth longer. Under biaxial strain the crystal is a film on the named plane with a free face, and under uniaxial stress a bar along the named direction with free sides, both by linear elasticity.", "notes": [], "host_crystal": {"space_group": "Fm-3m", "a_b_c_Å": {"PBEsol": [4.439, 4.439, 4.439], "r²SCAN": [4.462, 4.462, 4.462], "RPBE": [4.495, 4.495, 4.495]}, "volume_per_atom_Å3": {"PBEsol": 10.93, "r²SCAN": 11.1, "RPBE": 11.36}, "bulk_modulus_GPa": {"PBEsol": 341, "r²SCAN": 336, "RPBE": 310}, "elastic_constants_in_PBEsol_GPa": {"C11": 774, "C12": 125, "C44": 185}}, "structure_in_PBEsol": {"point_group_within_0.04_Å": "m-3m", "in_words": "One Ga has 6 C at 2.20 Å, and lies on a site of Ta, which in the perfect crystal has 6 neighbours at a mean 2.22 Å.", "nearest_atoms_Å": ["Ga 0.00 0.00 0.00", "C 2.20 0.00 0.00", "C 0.00 0.00 -2.20", "C 0.00 0.00 2.20", "C 0.00 -2.20 0.00", "C 0.00 2.20 0.00", "C -2.20 0.00 0.00"]}, "Bader_charges_and_volumes_in_PBEsol": "Ga +1.37 e and 8.6 Å³; the perfect host's C -1.86 e and 10.9 Å³; the perfect host's Ta +1.86 e and 10.9 Å³", "elastic_dipole_eV": {"PBEsol": [-1.4, -1.4, -1.4, 0.0, 0.0, 0.0], "r²SCAN": [-1.6, -1.6, -1.6, 0.0, 0.0, 0.0], "RPBE": [-0.8, -0.8, -0.8, 0.0, 0.0, 0.0]}, "relaxation_volume_Å3": {"PBEsol": -0.7, "r²SCAN": -0.7, "RPBE": -0.4}, "slopes_of_the_formation_energy": {"meV_per_%_of_biaxial_strain": {"(0 0 1)": {"PBEsol": 23, "r²SCAN": 26, "RPBE": 13}}, "meV_per_%_of_strain_under_uniaxial_stress": {"[1 0 0]": {"PBEsol": 10, "r²SCAN": 11, "RPBE": 5}}}, "agreement_of_the_methods": "Each of the defect's volumes and slopes has 3 methods. Of the 3 that aren't close to zero, they agree on every sign, and their range is a median 50% of the largest size.", "series_in_PBEsol": {"hydrostatic_pressure": {"volume_change_%": [-1.5, 0.0, 1.5], "pressure_GPa": [5.29, 0.0, -4.95], "defect": {"change_in_formation_energy_meV": [-25, 0, 17], "mean_distance_from_Ga_to_its_6_nearest_C_Å": [2.189, 2.203, 2.217]}}, "biaxial_strain_on_(0 0 1)": {"strain_%": [-2.0, -1.0, 0.0, 1.0, 2.0], "stress_GPa": [-19.39, -9.12, 0.0, 8.07, 15.18], "volume_change_per_unit_strain": 1.68, "defect": {"change_in_formation_energy_meV": [-113, -40, 0, 9, -9], "mean_distance_from_Ga_to_its_6_nearest_C_Å": [2.173, 2.188, 2.203, 2.219, 2.236]}}, "uniaxial_stress_along_[1 0 0]": {"strain_%": [-1.0, 0.0, 1.0], "stress_GPa": [-7.78, 0.0, 7.0], "volume_change_per_unit_strain": 0.72, "defect": {"change_in_formation_energy_meV": [-18, 0, 1], "mean_distance_from_Ga_to_its_6_nearest_C_Å": [2.196, 2.203, 2.21]}}}, "run_times": ["PBEsol relaxation, in the DFT code (128 atoms): 41 s on 32 vCPUs (AMD EPYC).", "PBEsol relaxation and search for lower states of the perfect supercell, in the DFT code (128 atoms): 142 s on 32 vCPUs (Intel Xeon).", "PBEsol relaxation and search for lower states, in the DFT code (128 atoms): 458 s on 32 vCPUs (AMD EPYC).", "PBEsol relaxations and searches for lower states under strain of the perfect supercell, in the DFT code, 3 runs (128 atoms): 517 to 1,836 s each on 32 vCPUs (AMD EPYC, Intel Xeon).", "PBEsol relaxations and searches for lower states under strain, in the DFT code, 3 runs (128 atoms): 758 to 1,667 s each on 32 vCPUs (AMD EPYC, Intel Xeon).", "r²SCAN relaxation and search for lower states of the perfect supercell, in the DFT code (128 atoms): 193 s on 32 vCPUs (AMD EPYC).", "r²SCAN relaxation and search for lower states, in the DFT code (128 atoms): 1,000 s on 32 vCPUs (Intel Xeon).", "RPBE relaxation and search for lower states of the perfect supercell, in the DFT code (128 atoms): 167 s on 32 vCPUs (Intel Xeon).", "RPBE relaxation and search for lower states, in the DFT code (128 atoms): 1,017 s on 32 vCPUs (Intel Xeon)."]}